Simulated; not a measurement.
{"film": "amorphous In–Ga–Sn–Zn oxide (In:Ga:Sn:Zn = 2:1:1:2)", "defect": "an oxygen vacancy", "series": "Oxygen vacancies in amorphous In–Ga–Sn–Zn oxide (In:Ga:Sn:Zn = 2:1:1:2), from site to site", "method": "Plane-wave PAW DFT in our DFT code, at the one k-point (¼, ¼, ¼) and at the film's own fixed lattice. r²SCAN found the structures, with the middle of a smooth cutoff at 330 eV in the searches and then at 540 eV. HSE06, DD-PBE0 and HISS are single points at those structures, at 510 eV. DD-PBE0 has 1/ε∞ = 0.259 of exact exchange, by the film's calculated ε∞, and HISS is a double range-separated hybrid. An even number of electrons was relaxed without spin, and then tested for a lower magnetic state in r²SCAN, but in the hybrids only at saddles with a narrow gap. \"HSE06, relaxed\" is no single point, but has each structure converged again in HSE06. At each charge DFT relaxed starting structures about the site, and for a full shell that stayed there a learned potential proposed more. The lowest form at the site was taken, which needn't be the lowest in the cell. Where hops were searched, it then settled, step by step, into any lower minimum that it reaches with its electrons kept, either over less than 0.2 eV or, if that minimum is no hop away, by a way no higher than its lowest hop. Values are for the settled form unless they say otherwise. A vacancy lies at that O site of the perfect film which is left over when all O are matched to those by the least movement, so it can move while trapped electrons stay on some of the same metals. An ionised one often settles at another site, and its main level then includes that move. Annealing, which wasn't done, would let an ionised one find lower sites and the glass close up further about it, and so raise its levels. Where no other start held two electrons, some moved metals or an O by 1 to 3 Å to make room for them, and how fast such a form arises is unknown. A formation energy has the Fermi level at the conduction edge, counts O from ½O₂ and H from ½H₂ at rest, and has Kumagai and Oba's correction for a charge's images. A level (q/q′) is the Fermi level at which those charges tie. Levels are counted from the same method's conduction edge in the perfect cell, with its atoms at rest, so a negative one is in the gap and a positive one in the band. That edge is at Γ, from a 2×2×2 mesh. Electrons that spread over more than a quarter of the atoms are the band's, and give no value. Atoms' shares and charges, lengths and harmonic wavenumbers are r²SCAN's. A free energy adds the ideal gas and three modes for each atom that comes or goes, and no other change in the film's vibrations or edges. To see whether the glass itself had relaxed, each full shell's form was undone, with any missing O put back in the best of up to 25 holes. A form one hop away wasn't, and may include such a gain. It's the end of one of the lowest few hops, and others may end lower. A metal counts as bonded to O and to H within 2.65 and 2.45 Å for In, 2.35 and 2.2 Å for Ga, 2.6 and 2.35 Å for Sn and 2.5 and 2.25 Å for Zn. A bond to O is broken or made if it passes that by 0.15 Å on both sides. Coordinates are in Å from the O, the vacant site, the H or the middle of two H.", "film's_making": "The film is modelled by 6 cubic and periodic cells of 145 atoms, with no surface and no hydrogen of their own. They're fully oxidised (In at +3, Ga at +3, Sn at +4, Zn at +2), so no cation dopes them, and they have no carriers. A learned potential cooled each from a melt, at 30 K/ps from 1,900 to 700 K, at no pressure. Its cations began mixed at random, and cells so small can't show whether they would separate. 1 more of this film's cells was dropped for beginning to crystallise. r²SCAN relaxed the cells to zero pressure, though a cube keeps a shear stress, mostly of 1 to 2 GPa, and aged them: it put a vacancy (neutral, and +2) or a proton at each O, or a hydride beside each metal atom, relaxed, undid that and relaxed again, and kept forms that were over 0.04 eV lower with no O–O or metal–metal bond. A wider search can still find lower ones. A sputtered or ALD film isn't made so, and its structure may differ.", "known_errors": "A random sample of defects was repeated, across some tens of amorphous oxides of In or Sn with various other cations. At the same structures, 34 r²SCAN levels differed in VASP by 0.03 eV, and 70 formation energies by 0.05 (root mean squares; 2 and 4% of the gap). From each method's conduction edge, 136 levels lay on average 0.53 eV higher in r²SCAN than in the RPA with G₀W₀'s edge, and 0.38 higher in HSE06 (20 and 14% of G₀W₀'s gap). DD-PBE0's and HISS's differed from the RPA's by 2 and 4% of it (root mean squares), though their gaps are 19 and 23% wider. None of those was a one-electron level, or that of a hydroxyl's own search. The following tests are of the same methods in amorphous In–Ga–Zn oxides, and not in this film. At 34 sites r²SCAN's search was repeated with twice the effort and another seed. Of their 60 forms, 49 kept their energy within 0.05 eV. Seven came out lower, by up to 0.4 eV (about 30% of r²SCAN's gap), and four higher, by up to 0.75. Forms in five compositions were relaxed again in cells eight times as large, in r²SCAN at the lower cutoff and with no new search. Some bare vacancies then gave their electrons to the band, and fell by 0.4 to 1.5 eV (30% of r²SCAN's gap or more), so the small cell can hold forms that a film wouldn't. They were all three neutral ones whose filled level lay within 0.3 eV of the conduction edge, three of 13 from there to 0.7, and seven of nine at +1 within 0.6, but none of 13 deeper forms. With electrons kept at the defect, 39 levels moved by 0.05 eV (root mean square; 4% of that gap), and 81 formation energies by 0.06, but 20 others, in which more than five atoms move over 0.5 Å, by 0.18 (15%). Where the ionised vacancy barely stays at its site, how far it settles depends on the search. ", "lab_check": "Nothing that this method gives for defects in this film has been checked against measurements. Against six measured amorphous oxides with Sn or Mg, HSE06's gaps were on average 31% too narrow, and HISS's and DD-PBE0's 12 and 15% off (root mean squares). What follows is of the same method in oxides of In, Ga and Zn alone. We found no measured thermodynamic level or formation energy of this defect in an amorphous film, so those and their trends with composition are unchecked. In crystalline ZnO, each method makes the vacancy deep, with no stable +1 charge, as is observed. Its filled level's depth there was 32% (1.0 eV) less than its absorption peak's energy in HSE06, which misses our bar of 0.8 eV, and 9 to 11% less in DD-PBE0 and HISS. With no bar set, 53 neutral vacancies' filled levels in amorphous InGaZnO₄ were compared with the mean optical depths of states in two sorts of transistor, which were put down to vacancies only by comparison with DFT. On average HSE06's were 17 and 31% too shallow, DD-PBE0's 36 and 13% too deep, and HISS's within 15%. HSE06's gap of amorphous InGaZnO₄ is 21% under measured ones, and DD-PBE0's and HISS's are 8 to 9% over.", "cell": {"atoms": "In20 Ga10 Sn10 Zn20 O85", "side_Å": 12.21, "film's_density_g/cm³": 6.36}, "site": "cell 6, site 137 (In2Sn), an O that was chosen at random, apart from its cell's others", "that_O_in_the_perfect_film": {"its_metals_(and_how_many_O_each_has)": "Sn at 2.03 Å (6 O), In at 2.16 Å (6 O), In at 2.19 Å (6 O)", "Bader_charge_e": -1.26, "electron's_potential_energy_over_the_mean_at_O_eV": 0.73, "atoms_within_3.5_Å_xyz": "O 0.00 0.00 0.00; Sn -0.04 0.40 -1.99; In 1.54 0.51 1.42; In 0.02 -2.19 -0.04; O 1.86 -1.63 0.98; O -2.48 0.92 0.34; O -1.30 -1.29 -2.01; O 1.71 -0.85 -1.94; O 0.47 -0.51 2.93; O 1.30 1.92 -2.13; O 0.74 2.72 1.46; O 2.90 1.42 0.13; In -1.65 2.64 1.46; O -1.29 3.18 -0.49; O -1.61 1.55 -2.69; O -2.20 -2.71 0.21"}, "cell's_gap_eV": {"r²SCAN": 0.88, "HSE06": 1.97, "DD-PBE0": 2.75, "HISS": 2.88, "HSE06, relaxed": 2.05}, "calculated_static_permittivity_in_the_correction": 14.9, "charges": [{"charge": "+2", "starting_structures": "28, of which 1 went to another place or bonding", "film's_change": {"furthest_move": "In by 0.67 Å", "move_over_0.5_Å": "1 In", "bonds_made": "1 In–O"}, "atoms_within_3.5_Å_xyz": "Sn -0.01 0.37 -2.25; O -2.12 0.87 0.27; O 1.67 -1.49 0.80; In 1.75 0.58 1.65; O -1.17 -1.24 -1.92; O 1.67 -0.83 -1.95; In 0.15 -2.84 -0.01; O 1.25 1.84 -1.89; O 0.49 -0.50 2.91; O 0.80 2.62 1.52; O 2.95 1.41 0.19; In -1.57 2.68 1.47; In -3.09 -1.21 -0.99; O -1.16 3.24 -0.49; Zn 3.00 0.59 -1.67", "formation_energy_eV": {"r²SCAN": 1.93, "HSE06": 2.1, "DD-PBE0": 2.8, "HISS": 3.18, "HSE06, relaxed": 2.2}, "of_which_the_images'_correction_in_r²SCAN_eV": 0.37, "a_lower_form_one_hop_away": {"hop": "the vacancy moves", "barrier_in_r²SCAN_eV": 0.22, "formation_energy_eV": {"r²SCAN": 1.4, "HSE06": 1.43, "DD-PBE0": 2.12, "HISS": 2.34, "HSE06, relaxed": 1.52}}}, {"charge": "+1", "starting_structures": "6, of which 4 gave electrons to the conduction band", "trapped_electrons": {"of_the_highest_filled_level": "Sn with 4 O has 21% (and gains 0.47 e)"}, "film's_change": {"furthest_move": "O by 0.72 Å", "move_over_0.5_Å": "1 O, 1 Ga and 1 In", "bonds_broken": "1 Ga–O and 1 Sn–O", "bonds_made": "1 Ga–O"}, "trapped_electrons'_Kohn–Sham_level_eV": {"r²SCAN": -0.04, "HSE06": -0.39, "DD-PBE0": -1.07, "HISS": -0.8, "HSE06, relaxed": -0.75}, "formation_energy_eV": {"r²SCAN": 2.93, "HSE06": 3.01, "DD-PBE0": 3.4, "HISS": 3.93, "HSE06, relaxed": 3.05}, "of_which_the_images'_correction_in_r²SCAN_eV": 0.12}, {"charge": "0", "starting_structures": "72, of which 49 gave electrons to the conduction band and 4 went to another place or bonding", "trapped_electrons": {"of_the_highest_filled_level": "Sn with 4 O has 28% (and gains 0.96 e)"}, "film's_change": {"furthest_move": "O by 0.83 Å", "move_over_0.5_Å": "1 O and 1 Ga", "bonds_broken": "1 Ga–O and 1 Sn–O", "bonds_made": "1 Ga–O"}, "atoms_within_3.5_Å_xyz": "Sn -0.05 0.58 -1.72; In 1.58 0.59 1.55; O 1.60 -1.54 0.91; O -2.25 0.92 0.37; O -1.20 -1.41 -1.75; In -0.05 -2.56 -0.07; O 0.42 -0.47 2.94; O 2.36 -1.22 -1.59; O 0.76 2.71 1.49; O 2.91 1.43 0.17; O 1.44 2.02 -2.16; O -1.22 3.23 -0.45", "trapped_electrons'_Kohn–Sham_level_eV": {"r²SCAN": -0.19, "HSE06": -0.64, "DD-PBE0": -1.34, "HISS": -1.06, "HSE06, relaxed": -0.87}, "formation_energy_eV": {"r²SCAN": 3.11, "HSE06": 2.92, "DD-PBE0": 2.97, "HISS": 3.49, "HSE06, relaxed": 2.93}}], "level_(+2/0)_from_the_conduction_edge_eV": {"r²SCAN": 0.59, "HSE06": 0.41, "DD-PBE0": 0.09, "HISS": 0.16, "HSE06, relaxed": 0.36}, "that_level_with_the_lower_forms_one_hop_away_eV": {"r²SCAN": 0.86, "HSE06": 0.75, "DD-PBE0": 0.42, "HISS": 0.58, "HSE06, relaxed": 0.7}, "stable_charge_at_the_conduction_edge,_before_any_hop": {"r²SCAN": "+2", "HSE06": "+2", "DD-PBE0": "+2", "HISS": "+2", "HSE06, relaxed": "+2"}, "those_methods_agree_on_it": true, "levels_with_every_charge_at_the_chosen_site_eV": {"(+2/+1)": {"r²SCAN": 1.0, "HSE06": 0.91, "DD-PBE0": 0.6, "HISS": 0.76, "HSE06, relaxed": 0.85}, "(+1/0)": {"r²SCAN": 0.18, "HSE06": -0.08, "DD-PBE0": -0.43, "HISS": -0.45, "HSE06, relaxed": -0.13}}, "correlation_energy_U_there,_the_second_electron's_level_less_the_first's_eV": {"r²SCAN": -0.82, "HSE06": -0.99, "DD-PBE0": -1.02, "HISS": -1.2, "HSE06, relaxed": -0.98}, "notes": ["At charge +1, in r²SCAN and HSE06, the highest filled level lies over the conduction edge or within 0.6 eV of it, so in a larger cell the band may take its electrons.", "At charge 0, in r²SCAN, the highest filled level lies over the conduction edge or within 0.3 eV of it, so in a larger cell the band may take its electrons.", "At charge 0, r²SCAN's search found a way under 0.2 eV high on which it gives electrons to the conduction band.", "At charge 0, the first starts gave no form, so further ones moved metals or an O by 1 to 3 Å, and how fast this one arises is unknown.", "At charge 0, a start in which the vacancy went to another site lay 0.1 eV lower in the search."], "note_on_the_runs": "A run of rough relaxations has up to four, with the time of all and the steps of the longest.", "run_times": ["rough r²SCAN relaxations of a search, in our DFT code, 42 runs (144 to 145 atoms): 64 to 1,155 s each on 4 vCPUs (AMD EPYC, Intel Xeon).", "relaxations with a learned potential, and not DFT, 2 runs (144 atoms): 5 s each on one shared H100.", "r²SCAN relaxation and single point, in our DFT code, 4 runs (144 to 145 atoms): 295 to 1,212 s each on 8 vCPUs (Intel Xeon).", "single points in HSE06, DD-PBE0, HISS, with the search for lower states, in our DFT code, 4 runs (144 to 145 atoms): 39 to 138 s each on one H100.", "HSE06 relaxation and single point, in our DFT code, 4 runs (144 to 145 atoms): 21 to 53 s each on one H100.", "the molecule O₂ in each method, in our DFT code (2 atoms): 82 s on one H200.", "r²SCAN force constants by finite differences, in our DFT code (145 atoms): 176 s on 8 vCPUs (AMD EPYC).", "single points in r²SCAN, HSE06, DD-PBE0, HISS, with the search for lower states, in our DFT code (145 atoms): 96 s on one H100.", "single points in HSE06, with the search for lower states, in our DFT code (145 atoms): 41 s on one H100."]}